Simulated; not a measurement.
{"formula": "K6NiSi2O8", "space_group": "P-1", "property": "orbital make-up of the electronic states", "method": {"name": "r²SCAN+U (U = 2.4 eV on Ni), with Löwdin's projections of the states", "program": "our DFT code", "known_error": "In our tests on eleven compounds of Cr to Ni, VASP's U, which acts on other orbitals than our DFT code's, gave the d states 1 to 9 points more of the valence edge, in one made the lowest empty state another band's, and moved the d states' centre up by up to 0.4 eV and the anion's p down by up to 0.6 in the five where those were compared, while another choice of orbitals often changes a share by 10 to 60% of itself."}, "notes": ["Our DFT code projects the states on free atoms' orbitals, made orthogonal by Löwdin's method, and our own script averages over energy, so counts and shares are approximate.", "A shell's centre is the mean energy of the middle 80% of its filled states, over all its element's atoms, and its marks are the means around their 10% and 90% points. Its count includes its share of the bonds, so a formally empty shell has one too.", "What a shell has below the lowest energy that is counted, as in the 2s bands of N, O and F, is left out, so its count can be short.", "Energies are from the valence-band top, and states are counted down to −12 eV, or −17 for K 3p. A shell may have gaps between its marks, so its centre is a mean and needn't be a level. Weight in a distant band can pull a mark far out, and the centre too.", "The U lowers the filled states of the shell that it acts on and raises the empty ones, so these figures depend on its size.", "The shares of the highest filled and the lowest empty state are means over any states that are degenerate with them. Those within 0.3 eV can differ, since a flatter band nearby can outweigh that state.", "The rest of the states lies in shells that aren't named, such as most elements' outer s, or in no orbital, as between the atoms. Most metals' empty p shells aren't projected on, so their neighbours' counts and shares take in part of that weight.", "The remaining notes are on the crystal's structure and ground state.", "In a compound of low-spin Fe, Co or Ni without moments, the gap in r²SCAN+U can be too wide as well as too narrow."], "structure": {"cell": {"a": 6.167, "b": 6.663, "c": 7.437, "alpha": 83.86, "beta": 87.76, "gamma": 69.6}, "sites": [["K", "2i", 0.2011, 0.1955, 0.5261], ["K", "2i", 0.2729, 0.3077, 0.0533], ["K", "2i", 0.3428, 0.6662, 0.3366], ["Ni", "1a", 0, 0, 0], ["Si", "2i", 0.2181, 0.7433, 0.7699], ["O", "2i", 0.02, 0.0374, 0.2473], ["O", "2i", 0.1684, 0.5364, 0.7104], ["O", "2i", 0.2466, 0.734, 0.993], ["O", "2i", 0.4367, 0.7785, 0.6614]], "relaxed_in": "r²SCAN+U (U = 2.4 eV on Ni)", "starting_structure": "a guess, made by putting other elements into another crystal's structure, and relaxing or resizing it with learned potentials"}, "values": {"filled_shells": {"K 3p": {"electrons_per_atom": 6.0, "centre_eV": -12.69, "lower_mark_eV": -13.0, "upper_mark_eV": -12.4}, "Ni 3d": {"electrons_per_atom": 8.5, "centre_eV": -1.23, "lower_mark_eV": -4.0, "upper_mark_eV": 0.0}, "Si 3p": {"electrons_per_atom": 0.9, "centre_eV": -3.87, "lower_mark_eV": -4.5, "upper_mark_eV": -1.9}, "O 2p": {"electrons_per_atom": 5.2, "centre_eV": -2.49, "lower_mark_eV": -4.8, "upper_mark_eV": -0.8}}, "shares_within_0.3_eV_of_the_valence_band_top_percent": {"Ni 3d": 55, "O 2p": 44, "the rest": 1}, "shares_within_0.3_eV_of_the_conduction_band_bottom_percent": {"Ni 3d": 62, "O 2p": 31, "Si 3p": 2, "the rest": 6}, "shares_of_the_highest_filled_state_percent": {"Ni 3d": 51, "O 2p": 47, "the rest": 1}, "shares_of_the_lowest_empty_state_percent": {"Ni 3d": 62, "O 2p": 28, "Si 3p": 3, "the rest": 7}}, "ground_state": {"method": "r²SCAN+U", "program": "our DFT code", "energy_above_hull_meV_per_atom": 27, "magnetic_order": "none"}, "notes_on_the_results": {"notes": ["The highest energy at which K 3p holds most of the states is −12.29 eV, and the next band begins 6.00 eV above that."]}, "run_times": {"this_property": ["Our DFT code, r²SCAN+U single point with density of states (17 atoms, 80 k-points, 720-point k-mesh for the density of states): 92 s on 16 vCPUs (Intel Xeon)."]}}